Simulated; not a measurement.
{"formula": "CrMoF6", "space_group": "R-3", "property": "lattice thermal conductivity", "of": {"temperature_K": 600}, "method": {"name": "the phonons' Boltzmann equation with three-phonon, four-phonon and isotope scattering but none by spins, and wave-like tunnelling between branches, on forces from r²SCAN+U", "program": "The DFT code, phono3py 4.13 and FourPhonon 1.3, with our own scripts for the force constants", "known_error": "In our test of r²SCAN near 300 K on 44 crystals that are bonded in three dimensions, it lay typically 13% above single crystals' measured values and 50% above polycrystals', and one in ten was off by a factor of 2. None of those was a metal or a magnet, or held hydrogen."}, "notes": ["Cr and Mo are ordered here on sites with like surroundings, over which a real sample may mix them at random. The conductivity is the ordered model's. Scattering by disorder is left out, so the disordered alloy's may be several times lower, above all where it mixes unlike masses.", "The conductivity is a mean over directions, for the perfect lattice as it is at 0 K, whether or not that survives to this temperature.", "The force constants were fitted to the forces in 170 randomly displaced supercells, with Born charges found by perturbation theory with PBEsol+U, on the crystal as relaxed in that, with a U of 2.8 eV on Cr and 4.38 eV on Mo.", "The forces are those of the ferrimagnetic state that was calculated, at 0 K. Heat that the spins carry is left out, and so is their scattering of phonons. That scattering would lower the lattice's part, above all where the spins are disordered. In our test at 300 K, MnF₂, MnO and MnTe, and NiO and Fe₂O₃ with a U, came out at 0.7 to 1.4 times their measured conductivities, but Cr₂O₃ at 3.4 times.", "The strongest bonds set the cubic forces' share, which says little of a loosely held atom.", "The carriers' medians are weighted by the heat that each mode carries, and that of the free path needn't be the product of the other two. These medians follow whichever modes still carry the heat, so more scattering can raise them.", "Branches are counted from the lowest at each wavevector.", "The phonons' mesh has 1,089 wavevectors, and a listed mode's share of the heat is that of all its equivalent wavevectors together. The modes nearest Γ also stand for the longer waves that the mesh misses, so their shares, and those of the lowest frequencies, depend on the mesh. The four-phonon rates are sampled at random, so the lifetime and share of a mode that is scattered mostly that way can be far off.", "Tunnelling between branches is in the conductivity, and is left out of the shares of the heat and of the medians.", "The heat capacity and the diffusivity too are the vibrations' alone.", "Wavevectors q are in the reciprocal axes of the conventional cell.", "The remaining notes are on the crystal's structure and ground state.", "The gap in r²SCAN+U may be too narrow, but a U on Mo or W can also open a gap in a crystal that is really a metal.", "r²SCAN+U can choose the wrong magnetic order, or give one to a crystal that really has none."], "structure": {"cell": {"a": 5.067, "c": 13.883}, "sites": [["Cr", "3a", 0, 0, 0], ["Mo", "3b", 0, 0, 0.5], ["F", "18f", 0.0156, 0.3725, 0.7467]], "relaxed_in": "r²SCAN+U (U = 1 eV on Cr and 2.7 eV on Mo)", "starting_structure": "a calculated one from the Materials Project"}, "values": {"conductivity_W_per_m_K": 5.3, "conductivity_by_axis_W_per_m_K": {"a": 4.6, "b": 4.6, "c": 6.7}, "isotopically_pure_conductivity_W_per_m_K": 5.3, "conductivity_in_100_nm_grains_W_per_m_K": 4.4, "conductivity_by_axis_within_one_100_nm_grain_W_per_m_K": {"a": 3.8, "b": 3.8, "c": 5.4}, "frequency_below_which_heat_is_carried_in_100_nm_grains_cm-1": {"50%": 74, "90%": 247}, "percent_of_heat_by_the_lowest_three_branches_in_100_nm_grains": 79, "lattice_thermal_diffusivity_mm2_per_s": 1.7, "isochoric_heat_capacity_MJ_per_m3_K": 3.04, "heat_carriers": {"median_free_path_nm": 15, "median_speed_km_per_s": 3.5, "median_lifetime_ps": 4.2, "percent_of_heat_capacity_that_carries_half_the_heat": 1.8}, "frequency_below_which_heat_is_carried_cm-1": {"50%": 67, "90%": 202}, "percent_of_heat_by_frequency_cm-1": {"0 to 50": 35, "50 to 100": 42, "100 to 150": 8, "150 to 200": 5, "200 to 250": 2, "250 to 300": 1, "300 to 350": 2, "over 350": 4}, "percent_of_heat_by_branch": {"1": 37, "2": 32, "3": 15, "4": 1, "5": 1, "6": 2, "7 to 24": 13}, "modes_that_carry_the_most_heat": [{"branch": 2, "at": "q = (1/11, 0, 0)", "equivalent_wavevectors": 6, "frequency_cm-1": 21, "speed_km_per_s": 4.5, "lifetime_ps": 26, "percent_of_heat": 4.0}, {"branch": 1, "at": "q = (1/11, 0, 0)", "equivalent_wavevectors": 6, "frequency_cm-1": 17, "speed_km_per_s": 4.0, "lifetime_ps": 32, "percent_of_heat": 4.0}, {"branch": 2, "at": "q = (0, 1/11, 1/3)", "equivalent_wavevectors": 6, "frequency_cm-1": 27, "speed_km_per_s": 3.9, "lifetime_ps": 23, "percent_of_heat": 2.6}, {"branch": 3, "at": "q = (1/11, 0, 0)", "equivalent_wavevectors": 6, "frequency_cm-1": 31, "speed_km_per_s": 5.3, "lifetime_ps": 11, "percent_of_heat": 2.5}, {"branch": 1, "at": "q = (0, 1/11, 1/3)", "equivalent_wavevectors": 6, "frequency_cm-1": 23, "speed_km_per_s": 2.9, "lifetime_ps": 25, "percent_of_heat": 1.5}, {"branch": 2, "at": "q = (2/11, −1/11, 1/3)", "equivalent_wavevectors": 6, "frequency_cm-1": 43, "speed_km_per_s": 4.7, "lifetime_ps": 8.6, "percent_of_heat": 1.1}, {"branch": 2, "at": "q = (1/11, 1/11, 1/3)", "equivalent_wavevectors": 6, "frequency_cm-1": 35, "speed_km_per_s": 4.0, "lifetime_ps": 11, "percent_of_heat": 1.1}, {"branch": 3, "at": "q = (1/11, 0, 1/3)", "equivalent_wavevectors": 6, "frequency_cm-1": 49, "speed_km_per_s": 5.0, "lifetime_ps": 5.4, "percent_of_heat": 1.0}], "heat_capacity_weighted_anharmonic_linewidth_percent_of_frequency": 4.0, "cubic_forces_at_classical_thermal_displacements_percent_of_harmonic": 25, "four_phonon_percent_of_heat_carrying_phonons_scattering": 16, "tunnelling_percent_of_conductivity": 9}, "ground_state": {"method": "r²SCAN+U", "program": "dft", "energy_above_hull_meV_per_atom": 0, "magnetic_order": "ferrimagnetic"}, "notes_on_the_results": {"notes": ["The conductivity would be 18% higher without four-phonon scattering, and 2% lower in the relaxation-time approximation.", "Our own correction for the longest sound waves, which phono3py's mesh samples poorly, gives 8% of the conductivity.", "The grains' walls are taken to scatter every phonon. The conductivity in grains includes 0.48 W/(m K) of tunnelling, which was calculated again with the walls' scattering added to the modes' widths. The values by axis within one grain include tunnelling.", "Tunnelling isn't calculated again for the mean values without four-phonon scattering and with one isotope of each element, but is held at 0.47 W/(m K).", "By the fitted force constants, the lowest optical mode at Γ is 140 cm⁻¹, with 100% of its kinetic energy on F; and the lowest mode of the waves that double the cell, at q = (0, 1/2, 1), is 83 cm⁻¹, with 43% of its kinetic energy on Mo, 36% on F and 21% on Cr. A mode can be low because its atoms are heavy, so these shares needn't show which atom is held most loosely.", "A separate calculation of its harmonic spectrum, by frozen waves, found no imaginary mode at its own wavevectors."]}, "run_times": {"this_property": ["Drawing of randomly displaced supercells: 1 s on 4 vCPUs (Intel Xeon).", "r²SCAN+U single point, 114 runs (spin-polarised): from 7 s (32 atoms, 12 k-points) to 20 s (40 atoms, 12 k-points) on 16 vCPUs (AMD EPYC), summing to 26 min.", "r²SCAN+U single point, 60 runs (spin-polarised): from 16 s (24 atoms, 9 k-points) to 34 s (40 atoms, 6 k-points) on 4 vCPUs (AMD EPYC), summing to 22 min.", "PBEsol+U single point, 2 runs (8 atoms, spin-polarised): 7 s (98 k-points) and 14 s (432 k-points) on 4 vCPUs (AMD EPYC).", "PBEsol+U relaxation (8 atoms, 98 k-points, spin-polarised, 6 steps): 13 s on 4 vCPUs (AMD EPYC).", "PBEsol+U single point with band energies, 2 runs (8 atoms, 432 k-points, spin-polarised): 15 s (bands at 22 k-points) and 21 s (bands at 92 k-points) on 4 vCPUs (AMD EPYC).", "PBEsol+U DFPT permittivity and Born charges with their ground state (8 atoms, 98 k-points, further k-points of its own for the field's response, spin-polarised): 10 s on 16 vCPUs (AMD EPYC).", "phono3py and FourPhonon, phonon Boltzmann transport with three-phonon scattering and randomly sampled four-phonon processes, after a fit of force constants to given forces (8 atoms, 1,089 three-phonon q-points): 4.0 min on 16 vCPUs (AMD EPYC).", "Together these used 9.5 vCPU-hours."]}}